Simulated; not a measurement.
{"formula": "Zn2SnO4", "space_group": "P4_122", "property": "a dopant's or impurity's charge states, levels and formation energy", "of": {"defect": "Ta on Zn's site", "site": ["Zn", "4a", 0, 0.225, 0]}, "series": ["Guests on Zn's site in Zn2SnO4 (P4_122)", "Ta on Zn's site in different crystals"], "results": {"r²SCAN": {"method": {"name": "r²SCAN supercell at one k-point, searched from several starting structures in PBEsol, corrected for its size, and set against HSE06's band edges, with the energies of the states that are stable or nearly so from a larger supercell of 280 atoms", "program": "VASP 6.6.1 for the supercells and the alignment of the band edges, and our DFT code for the host's permittivities, gap in HSE06 and competing phases, with our own scripts for the search, the relaxations and the size correction", "known_error": "As it's run here, against 33 measured levels of 4d and 5d metals on a site (21 in Si or Ge), this method was 0.18 eV off on average, or 14% of the gap (35% at worst), and mostly too high, where guessing mid-gap is 26% off. Any that it didn't find in the gap (5) count as at its edge. That passed our mark. The tests of the method as it's run here weren't blind: the calculation, and our rules for which values count, were refined after results on those cases had been seen, though nothing was fitted to them. Formation energies were checked only for 8 interstitial 3d metals in Si, and were 0.43 eV (16%) from measured ones on average, and mostly too low.", "formation_energies": "They are VASP's, all lowered by 0.24 eV, which is our DFT code's difference from it on single points at a charge of +3, each with its own elements. That is because VASP's PAW files here are lighter."}, "values": {"host_band_gap_in_HSE06_eV": 3.27, "stable_charges": [3, 2, 1], "further_charges_may_be_stable": true, "transition_levels": [{"charges": "+3/+2", "rests_on": "the carrier's orbital in the distorted cell without it, which avoids self-interaction", "above_valence_band_eV": 2.6, "below_conduction_band_eV": 0.67, "kind": "electron localised at the defect"}, {"charges": "+2/+1", "above_valence_band_eV": null, "below_conduction_band_eV": null}], "formation_energy_with_fermi_level_at_valence_band_top_eV": {"+3": -6.39, "+2": -3.8, "+1": null}, "formation_energy_with_fermi_level_in_mid_gap_eV": -1.49, "growth_for_these_energies": {"favours_the_defect": "most", "chemical_potentials_from_elements_at_0_K_eV": {"Ta": -3.92, "Zn": -0.48}, "in_equilibrium_with": ["the phases into which the crystal would decompose, in its place", "elemental Sn", "solid ZnO from the Materials Project", "solid SnO₂ from the Materials Project", "solid SnTa₂O₆ from the Materials Project"]}, "unpaired_electrons": {"+3": 0, "+2": 1}, "capture_of_a_carrier": {"charge_before": 2, "captures": "hole", "zero_phonon_line_eV": 2.6, "relaxation_energy_eV": 0.75, "mean_phonon_energy_meV": 70, "huang_rhys_factor": 10.6, "classical_barrier_to_nonradiative_capture_eV": 1.15, "emission_peak_if_radiative_eV": 1.85, "emission_width_at_300_K_eV": 0.58}}, "bader_charges": {"method": "Bader's partition of r²SCAN's density in our DFT code, on VASP's structures and spins, in units of e. They are usually much smaller than formal charges.", "by_the_cell's_charge": {"+3": {"guest": 3.0, "atom_that_it_replaces": 1.35, "nearest_neighbours": [{"element": "O", "count": 6, "mean_charge": -1.29, "in_the_perfect_crystal": -1.31}]}}}, "second_code": {"method": "Our DFT code repeated the stable states in r²SCAN as single points on VASP's structures and spins, with its own PAW files and its own energies of the elements. It then searched each for a lower electronic state, with the spin free and the atoms held. The structures, the band edges, any change in a larger supercell and any hydrogen-like estimate are taken from the first calculation, so those aren't checked. For a localised carrier only the closed shell at its structure was repeated, since its energy is taken from that.", "levels_above_valence_band": {"(+3/+2)": {"VASP_eV": 2.6, "dft_eV": 2.68, "difference_as_percent_of_the_gap": 2.5}}, "formation_energy_from_the_elements_in_mid_gap": {"VASP_eV": -4.69, "dft_eV": -4.93, "difference_as_percent": -5.1}, "search_by_charge": {"+3": "It found no state more than 0.05 eV lower."}}}, "HSE06": {"method": {"name": "HSE06 supercell at one k-point, with the atoms relaxed from where r²SCAN left them after a search in PBEsol, and corrected for its size, with r²SCAN's changes of energy in a larger supercell of 280 atoms", "program": "Our DFT code, after the semilocal runs in VASP 6.6.1, with our own scripts for the search, the relaxations and the size correction", "known_error": "As it's run here, against 33 measured levels of 4d and 5d metals on a site (21 in Si or Ge), this method was 0.12 eV off on average, or 10% of the gap (32% at worst), and mostly too high, where guessing mid-gap is 26% off. Any that it didn't find in the gap (6) count as at its edge. That passed our mark. The tests of the method as it's run here weren't blind: the calculation, and our rules for which values count, were refined after results on those cases had been seen, though nothing was fitted to them."}, "values": {"host_band_gap_eV": 3.31, "stable_charges": null, "transition_levels": [{"charges": "+3/+2", "above_valence_band_eV": 3.1, "below_conduction_band_eV": 0.21}, {"charges": "+2/+1", "above_valence_band_eV": null, "below_conduction_band_eV": null}, {"charges": "+1/0", "above_valence_band_eV": null, "below_conduction_band_eV": null}], "capture_of_a_carrier": {"charge_before": 2, "captures": "hole", "zero_phonon_line_eV": 3.1, "relaxation_energy_eV": 0.81, "mean_phonon_energy_meV": 73, "huang_rhys_factor": 11.2, "classical_barrier_to_nonradiative_capture_eV": 1.62, "emission_peak_if_radiative_eV": 2.29, "emission_width_at_300_K_eV": 0.61}}}, "DD-RSH-CAM": {"method": {"name": "DD-RSH-CAM supercell at one k-point, with the atoms relaxed from where r²SCAN left them after a search in PBEsol, and corrected for its size, with r²SCAN's changes of energy in a larger supercell of 280 atoms", "program": "Our DFT code, after the semilocal runs in VASP 6.6.1, with our own scripts for the search, the relaxations and the size correction", "known_error": "As it's run here, against 31 measured levels of 4d and 5d metals on a site (21 in Si or Ge), this method was 0.17 eV off on average, or 13% of the gap (32% at worst), and mostly too high, where guessing mid-gap is 25% off. Any that it didn't find in the gap (6) count as at its edge. That passed our mark. It gave no value for 2 more. The tests of the method as it's run here weren't blind: the calculation, and our rules for which values count, were refined after results on those cases had been seen, though nothing was fitted to them."}, "values": {"host_band_gap_eV": 4.78, "stable_charges": null, "transition_levels": [{"charges": "+3/+2", "above_valence_band_eV": 4.12, "below_conduction_band_eV": 0.66}, {"charges": "+2/+1", "above_valence_band_eV": null, "below_conduction_band_eV": null}, {"charges": "+1/0", "above_valence_band_eV": null, "below_conduction_band_eV": null}], "capture_of_a_carrier": {"charge_before": 2, "captures": "hole", "zero_phonon_line_eV": 4.12, "relaxation_energy_eV": 1.05, "mean_phonon_energy_meV": 75, "huang_rhys_factor": 14.1, "classical_barrier_to_nonradiative_capture_eV": 2.24, "emission_peak_if_radiative_eV": 3.07, "emission_width_at_300_K_eV": 0.7}}}}, "agreement": "This defect has no settled list of stable charges in HSE06 or DD-RSH-CAM, so the functionals aren't compared on those, or on whether it has donor or acceptor levels. The one level that can be compared is (+3/+2): r²SCAN, HSE06 and DD-RSH-CAM put it 80%, 94% and 86% of the way up their gaps, and differ by 14% of the gap. Levels that aren't settled in r²SCAN, HSE06 and DD-RSH-CAM are left out of this comparison, and may differ more. These results aren't independent: the hybrids start from r²SCAN's structures and spins, or from each other's, and try no other charge, and r²SCAN takes HSE06's band edges.", "formation_energy_from_the_elements_in_mid_gap": {"about": "The guest comes from its element at 0 K, and any atom that it replaces returns to its own, so no compound limits their chemical potentials. The Fermi level is in the middle of HSE06's gap, and each method has its own lowest charge there. The elements have r²SCAN's structures and magnetic orders in each method, but for weak moments and moves worth under 0.05 eV, and any change that r²SCAN found in a larger supercell is added in each. Unless it's noted otherwise, the r²SCAN and rev-vdW-DF2 values are VASP's, shifted by our DFT code's difference from it on single points in r²SCAN. The HSE06 value comes from the same code and supercells as its levels, with no dispersion forces. The rev-vdW-DF2 value comes from single points in VASP on r²SCAN's structures and spins, at each charge within 0.5 eV of the lowest in r²SCAN. HSE06's and rev-vdW-DF2's formation energies haven't been checked against measurements. HSE06's value rests on elemental Ta, and a hybrid is poorly suited to a metal with partly filled d bands. The shift of VASP's values is 0.24 eV downwards.", "r²SCAN": {"program": "VASP, shifted towards our DFT code", "charge": 3, "energy_eV": -4.93}, "HSE06": {"program": "our DFT code", "charge": 3, "energy_eV": -4.92, "by_charge_with_fermi_level_at_valence_band_top_eV": {"+3": -9.89, "+2": -6.79}}, "rev-vdW-DF2": {"program": "VASP, shifted towards our DFT code", "charge": 3, "energy_eV": -4.76}, "agreement": {"on_the_sign": "they agree", "spread_eV": 0.17, "spread_as_percent_of_the_mean_size": 3}}, "explaining_quantities": {"about": "These are for the first supercell, and the charges that came out stable, except those whose energy is only an estimate. Each functional relaxes from the last one's structure, and stops once it's predicted to gain under 8 meV more (16 in r²SCAN, after its first step), so distances may be a few hundredths of an Å off its own minimum, or still the last one's. One k-point can split bonds that should be equal, by as much as 6% for a soft centre in a narrow gap, and so a splitting of that size doesn't show a real distortion. A guest's move off its site may be false too. Orbitals are Kohn–Sham ones at the supercell's one k-point, which misses the band edges, and count from that functional's own valence-band top with no correction for the cell's charge, so they aren't transition levels. The nearest atoms needn't all be bonded.", "host_band_edges_on_r²SCAN's_structure_with_the_mean_potentials_aligned": {"r²SCAN": {"valence_band_top_eV": 0.0, "conduction_band_bottom_eV": 2.01}, "HSE06": {"valence_band_top_eV": -0.96, "conduction_band_bottom_eV": 2.31}}, "host_static_permittivity_in_r²SCAN_principal_values": [10.9, 10.9, 10.9], "r²SCAN": {"moments_and_shares": "within VASP's atomic spheres", "nearest_atoms_of_the_replaced_atom_Å": {"O": [2.05, 2.05, 2.11, 2.11, 2.22, 2.22]}, "by_charge": {"+3": {"nearest_atoms_Å": {"O": [1.91, 1.92, 2.0, 2.0, 2.13, 2.13]}, "guest_off_its_site_Å": 0.07, "largest_move_of_a_host_atom_Å": 0.18, "the_cell's_moment_μB": 0, "highest_filled_orbital": {"eV": -0.06, "percent_on_the_guest": 0}, "lowest_empty_orbital": {"eV": 2.49, "percent_on_the_guest": 10}}, "+2": {"nearest_atoms_Å": {"O": [2.0, 2.01, 2.01, 2.01, 2.15, 2.16]}, "guest_off_its_site_Å": 0.01, "largest_move_of_a_host_atom_Å": 0.12, "percent_of_the_trapped_carrier_on_the_guest": 71}}}, "HSE06": {"moments_and_shares": "Hirshfeld's and Voronoi's, in our DFT code", "nearest_atoms_of_the_replaced_atom_Å": {"O": [2.05, 2.05, 2.11, 2.11, 2.22, 2.22]}, "by_charge": {"+3": {"is_settled": false, "nearest_atoms_Å": {"O": [1.91, 1.91, 1.99, 1.99, 2.12, 2.12]}, "guest_off_its_site_Å": 0.07, "largest_move_of_a_host_atom_Å": 0.19, "the_cell's_moment_μB": 0, "highest_filled_orbital": {"eV": -0.03, "percent_on_the_guest": 0}, "lowest_empty_orbital": {"eV": 3.82, "percent_on_the_guest": 4}}, "+2": {"is_settled": false, "nearest_atoms_Å": {"O": [2.0, 2.0, 2.01, 2.01, 2.14, 2.14]}, "guest_off_its_site_Å": 0.01, "largest_move_of_a_host_atom_Å": 0.12, "the_cell's_moment_μB": 1, "moment_on_the_guest_μB": 0.62, "highest_filled_orbital": {"eV": 3.23, "percent_on_the_guest": 50}, "lowest_empty_orbital": {"eV": 3.91, "percent_on_the_guest": 1}}}}, "DD-RSH-CAM": {"moments_and_shares": "Hirshfeld's and Voronoi's, in our DFT code", "nearest_atoms_of_the_replaced_atom_Å": {"O": [2.05, 2.05, 2.12, 2.12, 2.22, 2.22]}, "by_charge": {"+3": {"is_settled": false, "nearest_atoms_Å": {"O": [1.9, 1.9, 1.98, 1.98, 2.1, 2.1]}, "guest_off_its_site_Å": 0.05, "largest_move_of_a_host_atom_Å": 0.18, "the_cell's_moment_μB": 0, "highest_filled_orbital": {"eV": -0.04, "percent_on_the_guest": 0}, "lowest_empty_orbital": {"eV": 5.31, "percent_on_the_guest": 3}}, "+2": {"is_settled": false, "nearest_atoms_Å": {"O": [2.0, 2.0, 2.01, 2.02, 2.14, 2.14]}, "guest_off_its_site_Å": 0.02, "largest_move_of_a_host_atom_Å": 0.12, "the_cell's_moment_μB": 1, "moment_on_the_guest_μB": 0.72, "highest_filled_orbital": {"eV": 3.54, "percent_on_the_guest": 59}, "lowest_empty_orbital": {"eV": 5.41, "percent_on_the_guest": 1}}}}}, "structure": {"host": {"relaxed_in": "r²SCAN", "relaxed_by": "our DFT code", "cell": {"a": 6.133, "c": 8.615}, "sites": [["Zn", "4a", 0, 0.225, 0], ["Zn", "4c", 0.2538, 0.2538, 0.375], ["Sn", "4b", 0.5, 0.2339, 0], ["O", "8d", 0.0103, 0.2554, 0.7561], ["O", "8d", 0.2574, 0.4776, 0.9901]], "starting_structure": "a calculated one from the Alexandria database"}, "defect_in_r²SCAN": {"supercell_vectors_Å": [[6.133, 6.133, -8.615], [6.133, -6.133, -8.615], [-6.133, 6.133, -8.615]], "the_16_nearest_atoms_from_the_guest_by_charge_Å": {"+3": [["O", 1.49, -1.2, 0.05], ["O", -1.49, -1.2, -0.05], ["O", 0.03, 0.28, -1.98], ["O", -0.03, 0.28, 1.98], ["O", 1.47, 1.54, -0.08], ["O", -1.47, 1.54, 0.07], ["Zn", 1.49, -1.31, -2.29], ["Zn", -1.5, -1.31, 2.29], ["Sn", 3.15, 0.15, -0.01], ["Sn", -3.16, 0.15, 0.01], ["Sn", 1.47, 1.81, -2.18], ["Sn", -1.47, 1.81, 2.18], ["O", 2.88, 0.25, -2.05], ["O", -2.88, 0.25, 2.05], ["O", -0.11, -2.8, 2.18], ["O", 0.11, -2.8, -2.18]], "+2": [["O", 1.55, -1.26, 0.04], ["O", -1.56, -1.26, -0.04], ["O", 0.03, 0.22, -2.0], ["O", -0.03, 0.22, 2.0], ["O", 1.55, 1.49, -0.08], ["O", -1.56, 1.49, 0.08], ["Zn", 1.47, -1.38, -2.23], ["Zn", -1.48, -1.38, 2.23], ["Sn", 1.49, 1.73, -2.18], ["Sn", 3.16, 0.07, -0.01], ["Sn", -1.49, 1.74, 2.18], ["Sn", -3.17, 0.07, 0.01], ["Zn", 1.56, -3.0, 1.14], ["Zn", -1.57, -3.0, -1.13], ["O", 2.9, 0.18, -2.08], ["O", -2.9, 0.18, 2.08]]}}}, "notes": {"on all the methods": ["Charges from +3 to +1 were calculated, in a supercell of 112 atoms whose images lie 12.2 Å apart. There, at one mean-value k-point, away from Γ, VASP relaxed 26 defect structures with PBEsol, and then, with r²SCAN, the best at each charge that the defect held. A relaxation stops, often at its first step in the second functional, once it is predicted to gain under 4 meV more in the first or 8 meV in the second (16 after its first step), and that gain is counted. One that runs out of steps may have up to 50 meV left. The size correction (after Kumagai and Oba) uses a static permittivity of 10.9. Of the structures in PBEsol, 4 began from random distortions on the reported site, at a charge of +3. Where PBEsol left other forms near the best there, the lowest few were relaxed in r²SCAN too. That stage found no clearly lower state that is counted. Each of two sites of Zn had its own search through the charges. The numbers here are for the site Zn1, on which the defect costs least in PBEsol at a charge of +3.", "The levels on the other site are only for information, and are from r²SCAN's energies in the first supercell, counted from HSE06's valence-band top. On Zn2 it costs 0.37 eV more in mid-gap, and has (+3/+2) at 3.01 eV; (+2/+1) not settled; (+1/0) not settled. So a lower state on another site may have been missed.", "Only the nearest neighbours are listed, so longer bonds may be left out.", "An element's sites are numbered in the order in which the structure lists them.", "Every value leaves out spin–orbit coupling, which in r²SCAN hardly changes the host's gap. It is strong in the 5d shell of Ta, so any level or spin that involves that shell is less sure.", "The host was relaxed with its symmetry kept. On a coarser k-mesh that both codes took, VASP's gap with the supercell's PAW files differs from our DFT code's in HSE06 by −0.052 eV (−1.6%), and in DD-RSH-CAM by −0.070 eV (−1.5%). The conduction-band bottom is set by our DFT code's gap, so depths below it from VASP's cells would change by as much against VASP's own.", "DD-RSH-CAM's share of exact exchange comes from the electronic permittivity in r²SCAN, and wasn't made self-consistent. Fitted to the screening in the random-phase approximation on r²SCAN's bands, its inverse range is 1.46 Å⁻¹.", "The search can still miss a lower structure. In 91 settled defects of a random sample, twelve further random starting structures at each charge that they held lowered the least energy at some Fermi level by over 0.1 eV in 11, in r²SCAN's first supercell. The median of those falls was 0.4 eV (17% of the gap), and the largest 1.9 eV. Counting unstable charges too, 27 of 424 states fell by over 0.1 eV. This record's values include no such further random structures.", "To scale any error here, 0.1 eV is 3.1% of this crystal's gap in HSE06. The tests and other runs of ours that the methods' notes cite mostly used earlier builds of the programs."], "on r²SCAN": ["Aligned by the mean electrostatic potential, HSE06's valence-band top lies 0.96 eV below r²SCAN's, and its conduction-band bottom 0.30 eV above r²SCAN's, whose gap is 2.01 eV with the supercell's settings. Unless it is said below, a deep level stays put while those edges move, so its depth changes by that edge's shift.", "With r²SCAN, VASP also relaxed the states that are stable or nearly so in a larger supercell, of 280 atoms whose images lie 16.2 Å apart, and corrected them likewise. That changed their energies by −0.06 eV at +3 and −0.02 eV at +2 with the electron trapped. The results include those changes, while the structures and the relaxation that follows a capture are the first cell's. Any other charge takes the change of the nearest one that was repeated without a trapped carrier. Counting from the valence-band top, the first cell alone gave (+3/+2) at 2.56 eV; (+2/+1) not settled; (+1/0) not settled.", "At the level (+3/+2) the electron is localised on a single Ta (one with 6 O neighbours). Its energy is taken from the orbital that it fills, in the distorted cell with that orbital empty, since r²SCAN would spread it out, and moves with the conduction-band bottom from r²SCAN to HSE06. The level (+2/+1) isn't given: a further electron may well be held like the one before it, but this method can't show how deeply. It isn't known whether the defect can turn negative.", "At a charge of +3, it has 6 O at 1.91 to 2.13 Å, where Zn had 6 O at 2.05 to 2.21 Å. At a charge of +2 the defect has the localised electron. 71% of its orbital is on one Ta. The Ta's 6 bonds to O, of 1.91 to 2.13 Å, lengthen by between 0.02 and 0.09 Å.", "These energies put the crystal 7 meV per atom above its competing phases of other formulas, which is within the functional's error, so it is taken as level with them, which narrows the chemical potentials' range or fixes them.", "At a charge of +2 the defect can capture a hole from the valence-band top, which frees 2.60 eV. The atoms then move, by 2.0 amu^½ Å in mass-weighted distance, and give 0.75 eV to phonons, so the emission peaks at 1.85 eV. Of that relaxation, 0.29 eV is the correction for the cell's size, mostly for the ions' polarisation beyond it. The motion and its forces are only those within the cell. By the forces that set off that motion, the phonons' mean energy is 70 meV, and so the Huang–Rhys factor is 11. That makes the band 0.54 eV wide at half its height in the cold, and 0.58 eV at 300 K. The two states' parabolas cross 1.1 eV up, which is the classical barrier to capture without light. Any error in HSE06's gap passes into these energies. Stiff modes rule the phonons' mean energy, so the Huang–Rhys factor is a lower bound. This isn't the light of a transition within Ta's own d or f shells, which wasn't calculated. The hole is taken from its band's edge, though by this method it first traps itself in this crystal, by 0.42 eV, which would lower the zero-phonon line by as much. In our tests of an earlier version of this method in GaN, emission peaks were 0.15 to 0.9 eV too low, or 4 to 26% of its gap.", "Where Ta has a partly filled d or f shell, its levels are less sure, since r²SCAN misplaces such a shell.", "Whether a charge more negative than +1 is stable isn't known, since that turns on an energy that this method can't give.", "These numbers aren't settled, and are only for information. With the Fermi level at the valence-band top, the formation energy came out at −0.64 eV or less at a charge of +1 and 2.61 eV or less at 0. A bound isn't a run's energy, but that of the next charge with a weakly bound carrier added.", "O₂ is taken as no richer than at 1000 K and 1 bar, and all else is at 0 K. With the Fermi level less than 2.13 eV above the valence-band top its energy is below zero, so it would form until it had pushed the Fermi level back.", "The size correction reaches 1.7 eV in the first supercell, so the energy at a charge of +3 is less sure. HSE06 often makes so wide a gap too narrow, by a few tenths of an eV or, in the widest, by over 2 eV, so levels may lie further from one edge or both than is given, and one just inside the true gap may be missed. The edges' error also passes into the formation energies of charged states, and of those with a shallow or localised carrier.", "The chemical potentials rest on energies at 0 K in r²SCAN, by our DFT code, of the elements, the host and any competing phases, each relaxed within its symmetry and searched for lower magnetic states in small cells. Those phases were picked from lists of known and predicted crystals by earlier calculations and learned potentials' estimates, so one may have been missed. Unmeasured cells that seem to be only the host with a little of the guest weren't counted."], "on HSE06": ["Our DFT code then relaxed the perfect cell and two of the defect's structures in HSE06, on the same lattice. The perfect cell's atoms moved by up to 0.02 Å, which gained 0.13 eV, and the defect's structures were given the same moves beforehand. The valence-band top and the gap of 3.31 eV are HSE06's by our DFT code for the crystal's own cell, whose atoms were relaxed likewise, but on a k-mesh and with its symmetry kept. That widened the gap by 0.04 eV.", "At each structure's end our DFT code searched for a lower electronic state, with the net spin free. The atoms were held in that search, so it can miss a state that is lower only once they have moved. For the states that count it found none more than 0.03 eV lower.", "With r²SCAN, VASP also relaxed the states that are stable or nearly so in a larger supercell, of 280 atoms whose images lie 16.2 Å apart, and corrected them likewise. That changed their energies by −0.06 eV at +3 and −0.02 eV at +2. HSE06 wasn't run in that cell, and its energies at those charges are given the same changes. Any other charge takes the change of the nearest one that was repeated without a trapped carrier. Where its own electron is spread and not trapped, that state takes the change of the one without it.", "As the Fermi level rises through the gap, the defect's charge seems to go from +3 to +2, then +1, then 0. (+3/+2) lies 3.10 eV above the valence-band top and 0.21 eV below the conduction-band bottom. (+2/+1) isn't settled: at a charge of +1, a further electron may well be held like the one before it, but this method can't show by how much. (+1/0) isn't settled: at a charge of +1, a further electron may well be held like the one before it, but this method can't show by how much. It isn't known whether the defect can turn negative.", "Counting from the valence-band top, the study from r²SCAN's energies, in HSE06's gap of 3.27 eV on r²SCAN's structure, has (+3/+2) at 2.60 eV; (+2/+1) not settled; (+1/0) not settled. That study's energy at a charge of +2 isn't plain r²SCAN's, whose self-interaction tends to spread a carrier. The trapped electron's energy is taken from its orbital, as calculated in the same structure without that carrier. Not all of that study's levels are settled.", "At a charge of +3, it has 6 O at 1.91 to 2.12 Å, where Zn had 6 O at 2.05 to 2.21 Å. At a charge of +2, with one unpaired electron and 62% of the atoms' spin on one Ta, it has 6 O at 2.00 to 2.14 Å, where Zn had 6 O at 2.05 to 2.21 Å.", "The defect's own relaxation in HSE06 gained 0.03 eV at +3 and 0.02 eV at +2. With self-interaction taken out, the study in r²SCAN traps an electron 0.67 eV from the conduction-band bottom, at a charge of +2. Methods can differ by half an eV or more on such a carrier, even on one structure.", "At a charge of +2 the defect can capture a hole from the valence-band top, which frees 3.10 eV. The atoms then move, by 2.0 amu^½ Å in mass-weighted distance, and give 0.81 eV to phonons, so the emission peaks at 2.29 eV. Of that relaxation, 0.32 eV is the correction for the cell's size, mostly for the ions' polarisation beyond it. The motion and its forces are only those within the cell. By the forces that set off that motion, the phonons' mean energy is 73 meV, and so the Huang–Rhys factor is 11. That makes the band 0.57 eV wide at half its height in the cold, and 0.61 eV at 300 K. The two states' parabolas cross 1.6 eV up, which is the classical barrier to capture without light. Any error in HSE06's gap passes into these energies. Stiff modes rule the phonons' mean energy, so the Huang–Rhys factor is a lower bound. This isn't the light of a transition within Ta's own d or f shells, which wasn't calculated. This hybrid's light, as it's calculated here, wasn't checked against measurement.", "Where Ta has a partly filled d or f shell, its levels are less sure, since its starting structures and spins come from semilocal functionals, and a hybrid too can misplace such a shell.", "HSE06 often makes so wide a gap too narrow, by a few tenths of an eV or, in the widest, by over 2 eV, so levels may lie further from one edge or both than is given, and one just inside the true gap may be missed."], "on DD-RSH-CAM": ["Our DFT code then relaxed the perfect cell and two of the defect's structures in DD-RSH-CAM, on the same lattice. The perfect cell's atoms moved by up to 0.04 Å, which gained 0.55 eV, and the defect's structures were given the same moves beforehand. The valence-band top and the gap of 4.78 eV are DD-RSH-CAM's by our DFT code for the crystal's own cell, whose atoms were relaxed likewise, but on a k-mesh and with its symmetry kept. That widened the gap by 0.08 eV. DD-RSH-CAM's share of exact exchange falls from 100% at short range to 24% at long range, which is the inverse of the crystal's electronic permittivity, and is half way between at 0.3 Å.", "At each structure's end our DFT code searched for a lower electronic state, with the net spin free. The atoms were held in that search, so it can miss a state that is lower only once they have moved. For the states that count it found none more than 0.03 eV lower.", "With r²SCAN, VASP also relaxed the states that are stable or nearly so in a larger supercell, of 280 atoms whose images lie 16.2 Å apart, and corrected them likewise. That changed their energies by −0.06 eV at +3 and −0.02 eV at +2. DD-RSH-CAM wasn't run in that cell, and its energies at those charges are given the same changes. Any other charge takes the change of the nearest one that was repeated without a trapped carrier. Where its own electron is spread and not trapped, that state takes the change of the one without it.", "As the Fermi level rises through the gap, the defect's charge seems to go from +3 to +2, then +1, then 0. (+3/+2) lies 4.12 eV above the valence-band top and 0.66 eV below the conduction-band bottom. (+2/+1) isn't settled: at a charge of +1, a further electron may well be held like the one before it, but this method can't show by how much. (+1/0) isn't settled: at a charge of +1, a further electron may well be held like the one before it, but this method can't show by how much. It isn't known whether the defect can turn negative.", "Counting from the valence-band top, the study from r²SCAN's energies, in HSE06's gap of 3.3 eV, has (+3/+2) at 2.60 eV; (+2/+1) not settled; (+1/0) not settled. That puts (+3/+2) 0.67 eV below HSE06's conduction-band bottom. That study's energy at a charge of +2 isn't plain r²SCAN's, whose self-interaction tends to spread a carrier. The trapped electron's energy is taken from its orbital, as calculated in the same structure without that carrier. Not all of that study's levels are settled.", "At a charge of +3, it has 6 O at 1.90 to 2.10 Å, where Zn had 6 O at 2.05 to 2.21 Å. At a charge of +2, with one unpaired electron and 73% of the atoms' spin on one Ta, it has 6 O at 2.00 to 2.14 Å, where Zn had 6 O at 2.05 to 2.21 Å.", "The defect's own relaxation in DD-RSH-CAM gained 0.06 eV at +3 and 0.03 eV at +2. With self-interaction taken out, the study in r²SCAN traps an electron 0.67 eV from the conduction-band bottom, at a charge of +2. Methods can differ by half an eV or more on such a carrier, even on one structure.", "At a charge of +2 the defect can capture a hole from the valence-band top, which frees 4.12 eV. The atoms then move, by 2.2 amu^½ Å in mass-weighted distance, and give 1.05 eV to phonons, so the emission peaks at 3.07 eV. Of that relaxation, 0.34 eV is the correction for the cell's size, mostly for the ions' polarisation beyond it. The motion and its forces are only those within the cell. By the forces that set off that motion, the phonons' mean energy is 75 meV, and so the Huang–Rhys factor is 14. That makes the band 0.66 eV wide at half its height in the cold, and 0.70 eV at 300 K. The two states' parabolas cross 2.2 eV up, which is the classical barrier to capture without light. Any error in DD-RSH-CAM's gap passes into these energies. Stiff modes rule the phonons' mean energy, so the Huang–Rhys factor is a lower bound. This isn't the light of a transition within Ta's own d or f shells, which wasn't calculated. This hybrid's light, as it's calculated here, wasn't checked against measurement.", "Where Ta has a partly filled d or f shell, its levels are less sure, since its starting structures and spins come from semilocal functionals, and a hybrid too can misplace such a shell.", "In our tests on oxides of Zn, Cd or main-group metals, DD-RSH-CAM's gap was usually wider than the measured one, in nine of them by 0.7 eV on average. So this gap may be too wide, and levels may lie nearer one edge or both than is given."]}, "run_times": ["HSE06 single point, with a search for lower states, in our DFT code (112 atoms): 18 s on one H100.", "HSE06 relaxation, with a search for lower states, in our DFT code (112 atoms): 21 s on one H200.", "HSE06 band edges of the host in our DFT code (28 atoms): 30 s on 16 vCPUs (AMD EPYC).", "HSE06 relaxation of the host's own cell in our DFT code (28 atoms): 87 s on 8 vCPUs (AMD EPYC).", "HSE06 band edges of the host in our DFT code (28 atoms): 61 s on 8 vCPUs (AMD EPYC).", "HSE06 relaxation, with a search for lower states, in our DFT code, 2 runs (112 atoms): 601 to 1,400 s each on 16 vCPUs (AMD EPYC, Intel Xeon).", "DD-RSH-CAM single point, with a search for lower states, in our DFT code, 2 runs (112 atoms): 312 to 419 s each on 16 vCPUs (AMD EPYC, Intel Xeon).", "DD-RSH-CAM relaxation, with a search for lower states, in our DFT code, 3 runs (112 atoms): 544 to 2,826 s each on 16 vCPUs (AMD EPYC, Intel Xeon).", "DD-RSH-CAM band edges of the host in our DFT code (28 atoms): 41 s on 16 vCPUs (AMD EPYC).", "DD-RSH-CAM relaxation of the host's own cell in our DFT code (28 atoms): 169 s on 8 vCPUs (Intel Xeon).", "DD-RSH-CAM band edges of the host in our DFT code (28 atoms): 123 s on 8 vCPUs (AMD EPYC).", "HSE06 single point, with a search for lower states, in our DFT code (112 atoms): 224 s on 16 vCPUs (Intel Xeon).", "HSE06 single point of a reference in our DFT code, 2 runs (1 to 2 atoms): 27 to 28 s each on 8 vCPUs (AMD EPYC).", "r²SCAN single point, with a search for lower states, in our DFT code, 3 runs (112 atoms): 42 to 69 s each on 16 vCPUs (AMD EPYC, Intel Xeon).", "r²SCAN single point of a reference in our DFT code, 2 runs (1 to 2 atoms): 4 to 6 s each on 8 vCPUs (AMD EPYC)."]}